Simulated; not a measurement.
{"series": "β-Hydride elimination from OMe in MH(OMe), in the gas", "what_changes": "the central atom, M", "about": "These values are gathered from the members' own records, and the series may have further members that aren't given here. A pair of members is compared in the methods that have both. The methods disagree on it if two put it in opposite orders, each by more than any stated margin, and it's otherwise too close to tell if one is within that margin. Signs are counted likewise. A percentage is null where the mean size is within the margin. Agreement between methods doesn't show that they're right.", "quantities": [{"quantity": "the reaction's enthalpy at 298 K, in kJ/mol", "methods_and_checks": ["Single points, in Gaussian bases, on PBE0-D3(BJ) structures, with shared vibrational and spin–orbit terms. CCSD(T) is in a triple-zeta basis, with MP2's correction to quadruple zeta. A member may never have been made. The check that follows covers only the members that are marked as within it. On 16 measured enthalpies of reductive elimination (of H2, CH4, SiH4 or a halogen, mostly from groups 13 and 14), ωB97M-V is off by a mean of 11 kJ/mol (3.7%), and passes the marks that were set beforehand."], "members": [{"member": "ZnH(OMe)", "ωB97M-V": 122.5, "PBE0-D3(BJ)": 134.0, "r²SCAN-D4": 135.0, "ωB97M(2)": 126.6, "CCSD(T)": 129.5}, {"member": "SeH(OMe)", "ωB97M-V": -18.3, "PBE0-D3(BJ)": -9.7, "r²SCAN-D4": -13.2, "ωB97M(2)": -18.8, "CCSD(T)": -25.2}, {"member": "TeH(OMe)", "ωB97M-V": 22.9, "PBE0-D3(BJ)": 30.3, "r²SCAN-D4": 29.3, "ωB97M(2)": 22.8, "CCSD(T)": 18.5}], "agreement": {"margin": 4.0, "all methods": {"on_each_member's_sign": {"agree": 3, "disagree": 0}, "on_each_pair's_order": {"agree": 3, "disagree": 0}}, "PBE0-D3(BJ) against ωB97M-V": {"on_each_member's_sign": {"agree": 3, "disagree": 0}, "on_each_pair's_order": {"agree": 3, "disagree": 0}, "mean_difference": 9.17, "mean_absolute_difference_as_percent_of_the_mean_size": 16.8, "mean_absolute_difference_in_changes_between_members_as_percent_of_their_mean_size": 2.9}, "r²SCAN-D4 against ωB97M-V": {"on_each_member's_sign": {"agree": 3, "disagree": 0}, "on_each_pair's_order": {"agree": 3, "disagree": 0}, "mean_difference": 8.0, "mean_absolute_difference_as_percent_of_the_mean_size": 14.7, "mean_absolute_difference_in_changes_between_members_as_percent_of_their_mean_size": 5.3}, "ωB97M(2) against ωB97M-V": {"on_each_member's_sign": {"agree": 3, "disagree": 0}, "on_each_pair's_order": {"agree": 3, "disagree": 0}, "mean_difference": 1.17, "mean_absolute_difference_as_percent_of_the_mean_size": 2.9, "mean_absolute_difference_in_changes_between_members_as_percent_of_their_mean_size": 3.3}, "CCSD(T) against ωB97M-V": {"on_each_member's_sign": {"agree": 3, "disagree": 0}, "on_each_pair's_order": {"agree": 3, "disagree": 0}, "mean_difference": -1.43, "mean_absolute_difference_as_percent_of_the_mean_size": 11.2, "mean_absolute_difference_in_changes_between_members_as_percent_of_their_mean_size": 9.9}}}, {"quantity": "the saddle point's enthalpy over the separate reactants at 298 K, in kJ/mol", "methods_and_checks": ["Single points, in Gaussian bases, on PBE0-D3(BJ) structures, with shared vibrational and spin–orbit terms. CCSD(T) is in a triple-zeta basis, with MP2's correction to quadruple zeta. A member may never have been made. The check that follows covers only the members that are marked as within it. A check on 9 measured activation energies (of β-hydride elimination from alkyls of B, Al and Ga, and of the decay of SiH4, Si2H6 and GeH4) missed its marks, as only 5 gave a saddle in PBE0. With ωB97M-V added for such saddles, 9 of the same cases give one, and ωB97M-V is off by a mean of 10 kJ/mol (6.3%), and most on Si2H6, whose saddle lies under its products. Its changes between like molecules are 83% off, and too few are clear for a verdict."], "members": [{"member": "ZnH(OMe)", "ωB97M-V": 152.4, "PBE0-D3(BJ)": 150.0, "r²SCAN-D4": 139.8, "ωB97M(2)": 156.3, "CCSD(T)": 152.6}, {"member": "SeH(OMe)", "note": "PBE0-D3(BJ) gave no saddle here that could be followed down to both sides, so for this barrier the structures and vibrations of the saddle and the reactants are ωB97M-V's.", "ωB97M-V": 267.8, "PBE0-D3(BJ)": 244.7, "r²SCAN-D4": 225.4, "ωB97M(2)": 266.5, "CCSD(T)": 245.6}], "agreement": {"margin": 4.0, "all methods": {"on_each_member's_sign": {"agree": 2, "disagree": 0}, "on_each_pair's_order": {"agree": 1, "disagree": 0}}, "PBE0-D3(BJ) against ωB97M-V": {"on_each_member's_sign": {"agree": 2, "disagree": 0}, "on_each_pair's_order": {"agree": 1, "disagree": 0}, "mean_difference": -12.8, "mean_absolute_difference_as_percent_of_the_mean_size": 6.1, "mean_absolute_difference_in_changes_between_members_as_percent_of_their_mean_size": 17.9}, "r²SCAN-D4 against ωB97M-V": {"on_each_member's_sign": {"agree": 2, "disagree": 0}, "on_each_pair's_order": {"agree": 1, "disagree": 0}, "mean_difference": -27.5, "mean_absolute_difference_as_percent_of_the_mean_size": 13.1, "mean_absolute_difference_in_changes_between_members_as_percent_of_their_mean_size": 25.8}, "ωB97M(2) against ωB97M-V": {"on_each_member's_sign": {"agree": 2, "disagree": 0}, "on_each_pair's_order": {"agree": 1, "disagree": 0}, "mean_difference": 1.3, "mean_absolute_difference_as_percent_of_the_mean_size": 1.2, "mean_absolute_difference_in_changes_between_members_as_percent_of_their_mean_size": 4.5}, "CCSD(T) against ωB97M-V": {"on_each_member's_sign": {"agree": 2, "disagree": 0}, "on_each_pair's_order": {"agree": 1, "disagree": 0}, "mean_difference": -11.0, "mean_absolute_difference_as_percent_of_the_mean_size": 5.3, "mean_absolute_difference_in_changes_between_members_as_percent_of_their_mean_size": 19.4}}}]}